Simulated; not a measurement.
{"formula": "AgTaO2(SeO3)", "space_group": "Pbcm", "property": "spin–orbit splittings at the band edges", "method": {"name": "r²SCAN with spin–orbit coupling", "program": "dft", "known_error": "In our tests on 11 semiconductors with no atom heavier than tellurium, r²SCAN's split-off energies were typically 5% under the measured ones (in Carrier and Wei, arXiv:cond-mat/0403409), while its gaps are usually too narrow, and its spin splittings have had only one test against measurement (Sakano et al., arXiv:1205.3005)."}, "notes": ["The bands, and so the gap, were made self-consistent with spin–orbit coupling, with no atom moved.", "The crystal has an inversion, which with time reversal keeps every level twofold, so no band's spins are split.", "Coordinates of k are in the reciprocal axes of the conventional cell.", "The remaining notes are on the crystal's structure and ground state.", "r²SCAN puts Cu's and Ag's filled d levels too high, so such a compound's gap is typically 0.8 to 1.5 eV too narrow, and can close."], "structure": {"cell": {"a": 3.862, "b": 21.504, "c": 5.514}, "sites": [["Ag", "4d", 0.0365, 0.0247, 0.25], ["Ta", "4d", 0.0854, 0.1891, 0.25], ["Se", "4d", 0.3907, 0.3883, 0.25], ["O", "4c", 0.1088, 0.25, 0], ["O", "4d", 0.4546, 0.4651, 0.25], ["O", "4d", 0.3981, 0.6776, 0.25], ["O", "8e", 0.0983, 0.1165, 0.5103]], "relaxed_in": "r²SCAN", "starting_structure": "a guess, made by putting other elements into another crystal's structure, and relaxing or resizing it with learned potentials"}, "values": {"r²SCAN_gap_without_the_coupling_eV": 2.5, "r²SCAN_gap_with_the_coupling_eV": 2.42, "valence_top_at": "near k = (0, 0, 0.25)", "conduction_bottom_at": "Γ", "valence_spin_splitting_meV": 0, "valence_spin_splitting_coefficient_α_eV_Å": 0, "conduction_spin_splitting_meV": 0, "conduction_spin_splitting_coefficient_α_eV_Å": 0}, "ground_state": {"method": "r²SCAN", "program": "dft", "energy_above_hull_meV_per_atom": 0, "magnetic_order": "none"}, "notes_on_the_results": {"notes": ["Without the coupling, neither edge is a threefold level that lies clear of the other bands, so no split-off energy is given."]}, "run_times": {"this_property": ["r²SCAN+SOC single point with band energies (32 atoms, 20 k-points, with a search for the band edges over many further k-points): 25 s on 16 vCPUs (AMD EPYC)."]}}